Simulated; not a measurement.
{"series": "Responses to fields and strains: ZrO2 with n Gd on cation sites and n Ta on cation sites, in a cell of 32 formula units, stress-free", "what_changes": "the number n", "about": "These values are gathered from the members' own records, and the series may have further members that aren't given here. A pair of members is compared in the methods that have both. The methods disagree on it if two put it in opposite orders, each by more than any stated margin, and it's otherwise too close to tell if one is within that margin. Signs are counted likewise. A percentage is null where the mean size is within the margin. Agreement between methods doesn't show that they're right.", "quantities": [{"quantity": "the polar phase's mean static permittivity", "methods_and_checks": ["DFT, for one domain at 0 K, from structures that the learned potential PET-MAD proposed. Each functional has its own relaxations. Against measurements, the static permittivity of stress-free cells in r²SCAN+rVV10 had errors of −31 to +145% (8 values) in HfO2 and its alloys and −11 to +27% (6 values) in ZrO2 and its alloys."], "members": [{"member": "n = 0 (Zr32O64)", "r²SCAN+rVV10": 25.0, "r²SCAN": 25.8, "PBEsol": 26.4, "LDA": 24.5, "HSE06": 24.8}, {"member": "n = 1 (Zr30GdTaO64)", "r²SCAN+rVV10": 25.3, "r²SCAN": 26.2, "PBEsol": 26.7, "LDA": 24.8, "HSE06": 25.2}, {"member": "n = 2 (Zr28Gd2Ta2O64)", "r²SCAN+rVV10": 25.7, "r²SCAN": 26.6, "PBEsol": 27.0, "LDA": 25.1, "HSE06": 25.6}, {"member": "n = 4 (Zr24Gd4Ta4O64)", "r²SCAN+rVV10": 26.8, "r²SCAN": 28.6, "PBEsol": 28.0, "LDA": 25.9, "HSE06": 28.1}], "agreement": {"margin": 0.3, "all methods": {"on_each_member's_sign": {"agree": 4, "disagree": 0}, "on_each_pair's_order": {"agree": 4, "disagree": 0, "too_close_to_tell": 2}}, "r²SCAN against r²SCAN+rVV10": {"on_each_member's_sign": {"agree": 4, "disagree": 0}, "on_each_pair's_order": {"agree": 5, "disagree": 0, "too_close_to_tell": 1}, "mean_difference": 1.1, "mean_absolute_difference_as_percent_of_the_mean_size": 4.3, "mean_absolute_difference_in_changes_between_members_as_percent_of_their_mean_size": 51.7}, "PBEsol against r²SCAN+rVV10": {"on_each_member's_sign": {"agree": 4, "disagree": 0}, "on_each_pair's_order": {"agree": 4, "disagree": 0, "too_close_to_tell": 2}, "mean_difference": 1.32, "mean_absolute_difference_as_percent_of_the_mean_size": 5.2, "mean_absolute_difference_in_changes_between_members_as_percent_of_their_mean_size": 12.1}, "LDA against r²SCAN+rVV10": {"on_each_member's_sign": {"agree": 4, "disagree": 0}, "on_each_pair's_order": {"agree": 4, "disagree": 0, "too_close_to_tell": 2}, "mean_difference": -0.625, "mean_absolute_difference_as_percent_of_the_mean_size": 2.4, "mean_absolute_difference_in_changes_between_members_as_percent_of_their_mean_size": 22.4}, "HSE06 against r²SCAN+rVV10": {"on_each_member's_sign": {"agree": 4, "disagree": 0}, "on_each_pair's_order": {"agree": 5, "disagree": 0, "too_close_to_tell": 1}, "mean_difference": 0.225, "mean_absolute_difference_as_percent_of_the_mean_size": 1.7, "mean_absolute_difference_in_changes_between_members_as_percent_of_their_mean_size": 77.6}}}, {"quantity": "the polar phase's e33, in C/m²", "methods_and_checks": ["DFT, for one domain at 0 K, from structures that the learned potential PET-MAD proposed. Each functional has its own relaxations. Signs are for an axis along the polarisation, as counted from the fluorite structure. This quantity wasn't checked against measurements in HfO2 or ZrO2."], "members": [{"member": "n = 0 (Zr32O64)", "r²SCAN+rVV10": -1.66, "r²SCAN": -1.48, "PBEsol": -1.56, "LDA": -1.78, "HSE06": -1.41}, {"member": "n = 1 (Zr30GdTaO64)", "r²SCAN+rVV10": -1.73, "r²SCAN": -1.56, "PBEsol": -1.61, "LDA": -1.83, "HSE06": -1.48}, {"member": "n = 2 (Zr28Gd2Ta2O64)", "r²SCAN+rVV10": -1.76, "r²SCAN": -1.59, "PBEsol": -1.62, "LDA": -1.84, "HSE06": -1.49}, {"member": "n = 4 (Zr24Gd4Ta4O64)", "r²SCAN+rVV10": -2.14, "r²SCAN": -2.22, "PBEsol": -1.88, "LDA": -2.09, "HSE06": -2.28}], "agreement": {"margin": 0.015, "all methods": {"on_each_member's_sign": {"agree": 4, "disagree": 0}, "on_each_pair's_order": {"agree": 5, "disagree": 0, "too_close_to_tell": 1}}, "r²SCAN against r²SCAN+rVV10": {"on_each_member's_sign": {"agree": 4, "disagree": 0}, "on_each_pair's_order": {"agree": 6, "disagree": 0}, "mean_difference": 0.11, "mean_absolute_difference_as_percent_of_the_mean_size": 8.2, "mean_absolute_difference_in_changes_between_members_as_percent_of_their_mean_size": 53.1}, "PBEsol against r²SCAN+rVV10": {"on_each_member's_sign": {"agree": 4, "disagree": 0}, "on_each_pair's_order": {"agree": 5, "disagree": 0, "too_close_to_tell": 1}, "mean_difference": 0.155, "mean_absolute_difference_as_percent_of_the_mean_size": 8.5, "mean_absolute_difference_in_changes_between_members_as_percent_of_their_mean_size": 34.0}, "LDA against r²SCAN+rVV10": {"on_each_member's_sign": {"agree": 4, "disagree": 0}, "on_each_pair's_order": {"agree": 5, "disagree": 0, "too_close_to_tell": 1}, "mean_difference": -0.0625, "mean_absolute_difference_as_percent_of_the_mean_size": 4.8, "mean_absolute_difference_in_changes_between_members_as_percent_of_their_mean_size": 36.1}, "HSE06 against r²SCAN+rVV10": {"on_each_member's_sign": {"agree": 4, "disagree": 0}, "on_each_pair's_order": {"agree": 5, "disagree": 0, "too_close_to_tell": 1}, "mean_difference": 0.158, "mean_absolute_difference_as_percent_of_the_mean_size": 12.5, "mean_absolute_difference_in_changes_between_members_as_percent_of_their_mean_size": 83.7}}}, {"quantity": "the polar phase's d33 with its plane clamped, in pm/V", "methods_and_checks": ["DFT, for one domain at 0 K, from structures that the learned potential PET-MAD proposed. Each functional has its own relaxations. Signs are for an axis along the polarisation, as counted from the fluorite structure. This quantity wasn't checked against measurements in HfO2 or ZrO2."], "members": [{"member": "n = 0 (Zr32O64)", "r²SCAN+rVV10": -4.43, "r²SCAN": -3.9, "PBEsol": -4.29, "LDA": -4.76, "HSE06": -3.56}, {"member": "n = 1 (Zr30GdTaO64)", "r²SCAN+rVV10": -4.72, "r²SCAN": -4.19, "PBEsol": -4.52, "LDA": -5.0, "HSE06": -3.8}, {"member": "n = 2 (Zr28Gd2Ta2O64)", "r²SCAN+rVV10": -4.91, "r²SCAN": -4.35, "PBEsol": -4.64, "LDA": -5.14, "HSE06": -3.9}, {"member": "n = 4 (Zr24Gd4Ta4O64)", "note": "Its own record lists a doubt. The polar phase's softest strain has a modulus of 77 GPa in r²SCAN+rVV10, 60 GPa in r²SCAN, 74 GPa in PBEsol, 82 GPa in LDA and 47 GPa in HSE06, so the constants d that involve it are uncertain.", "r²SCAN+rVV10": -6.3, "r²SCAN": -6.63, "PBEsol": -5.62, "LDA": -6.09, "HSE06": -6.88}], "agreement": {"margin": 0.05, "all methods": {"on_each_member's_sign": {"agree": 4, "disagree": 0}, "on_each_pair's_order": {"agree": 6, "disagree": 0}}, "r²SCAN against r²SCAN+rVV10": {"on_each_member's_sign": {"agree": 4, "disagree": 0}, "on_each_pair's_order": {"agree": 6, "disagree": 0}, "mean_difference": 0.322, "mean_absolute_difference_as_percent_of_the_mean_size": 9.6, "mean_absolute_difference_in_changes_between_members_as_percent_of_their_mean_size": 46.0}, "PBEsol against r²SCAN+rVV10": {"on_each_member's_sign": {"agree": 4, "disagree": 0}, "on_each_pair's_order": {"agree": 6, "disagree": 0}, "mean_difference": 0.323, "mean_absolute_difference_as_percent_of_the_mean_size": 6.3, "mean_absolute_difference_in_changes_between_members_as_percent_of_their_mean_size": 29.1}, "LDA against r²SCAN+rVV10": {"on_each_member's_sign": {"agree": 4, "disagree": 0}, "on_each_pair's_order": {"agree": 6, "disagree": 0}, "mean_difference": -0.157, "mean_absolute_difference_as_percent_of_the_mean_size": 5.2, "mean_absolute_difference_in_changes_between_members_as_percent_of_their_mean_size": 28.8}, "HSE06 against r²SCAN+rVV10": {"on_each_member's_sign": {"agree": 4, "disagree": 0}, "on_each_pair's_order": {"agree": 6, "disagree": 0}, "mean_difference": 0.555, "mean_absolute_difference_as_percent_of_the_mean_size": 16.6, "mean_absolute_difference_in_changes_between_members_as_percent_of_their_mean_size": 83.1}}}, {"quantity": "the tetragonal phase's mean static permittivity", "methods_and_checks": ["DFT, for one domain at 0 K, from structures that the learned potential PET-MAD proposed. Each functional has its own relaxations. Against measurements, the static permittivity of stress-free cells in r²SCAN+rVV10 had errors of −31 to +145% (8 values) in HfO2 and its alloys and −11 to +27% (6 values) in ZrO2 and its alloys."], "members": [{"member": "n = 0 (Zr32O64)", "r²SCAN+rVV10": 48.7, "r²SCAN": 56.8, "PBEsol": 51.5, "LDA": 40.2, "HSE06": 52.3}, {"member": "n = 1 (Zr30GdTaO64)", "r²SCAN+rVV10": 57.7, "r²SCAN": 68.2, "PBEsol": 59.5, "LDA": 42.3, "HSE06": 67.0}, {"member": "n = 2 (Zr28Gd2Ta2O64)", "r²SCAN+rVV10": 46.4, "r²SCAN": 58.1, "PBEsol": 50.6, "LDA": 46.9, "HSE06": 63.6}, {"member": "n = 4 (Zr24Gd4Ta4O64)", "r²SCAN+rVV10": 36.4, "r²SCAN": 40.2, "PBEsol": 38.3, "LDA": 34.4, "HSE06": 40.4}], "agreement": {"margin": 0.5, "all methods": {"on_each_member's_sign": {"agree": 4, "disagree": 0}, "on_each_pair's_order": {"agree": 4, "disagree": 2}}, "r²SCAN against r²SCAN+rVV10": {"on_each_member's_sign": {"agree": 4, "disagree": 0}, "on_each_pair's_order": {"agree": 5, "disagree": 1}, "mean_difference": 8.53, "mean_absolute_difference_as_percent_of_the_mean_size": 18.0, "mean_absolute_difference_in_changes_between_members_as_percent_of_their_mean_size": 39.4}, "PBEsol against r²SCAN+rVV10": {"on_each_member's_sign": {"agree": 4, "disagree": 0}, "on_each_pair's_order": {"agree": 6, "disagree": 0}, "mean_difference": 2.67, "mean_absolute_difference_as_percent_of_the_mean_size": 5.7, "mean_absolute_difference_in_changes_between_members_as_percent_of_their_mean_size": 12.2}, "LDA against r²SCAN+rVV10": {"on_each_member's_sign": {"agree": 4, "disagree": 0}, "on_each_pair's_order": {"agree": 4, "disagree": 2}, "mean_difference": -6.35, "mean_absolute_difference_as_percent_of_the_mean_size": 14.0, "mean_absolute_difference_in_changes_between_members_as_percent_of_their_mean_size": 81.9}, "HSE06 against r²SCAN+rVV10": {"on_each_member's_sign": {"agree": 4, "disagree": 0}, "on_each_pair's_order": {"agree": 5, "disagree": 1}, "mean_difference": 8.52, "mean_absolute_difference_as_percent_of_the_mean_size": 18.0, "mean_absolute_difference_in_changes_between_members_as_percent_of_their_mean_size": 69.6}}}, {"quantity": "the monoclinic phase's mean static permittivity", "methods_and_checks": ["DFT, for one domain at 0 K, from structures that the learned potential PET-MAD proposed. Each functional has its own relaxations. Against measurements, the static permittivity of stress-free cells in r²SCAN+rVV10 had errors of −31 to +145% (8 values) in HfO2 and its alloys and −11 to +27% (6 values) in ZrO2 and its alloys."], "members": [{"member": "n = 0 (Zr32O64)", "r²SCAN+rVV10": 19.8, "r²SCAN": 20.1, "PBEsol": 20.6, "LDA": 19.5, "HSE06": 19.2}, {"member": "n = 1 (Zr30GdTaO64)", "r²SCAN+rVV10": 20.1, "r²SCAN": 20.4, "PBEsol": 20.9, "LDA": 19.7, "HSE06": 19.5}, {"member": "n = 2 (Zr28Gd2Ta2O64)", "r²SCAN+rVV10": 20.4, "r²SCAN": 20.7, "PBEsol": 21.2, "LDA": 20.0, "HSE06": 19.9}, {"member": "n = 4 (Zr24Gd4Ta4O64)", "r²SCAN+rVV10": 20.8, "r²SCAN": 21.2, "PBEsol": 21.6, "LDA": 20.3, "HSE06": 20.3}], "agreement": {"margin": 0.2, "all methods": {"on_each_member's_sign": {"agree": 4, "disagree": 0}, "on_each_pair's_order": {"agree": 5, "disagree": 0, "too_close_to_tell": 1}}, "r²SCAN against r²SCAN+rVV10": {"on_each_member's_sign": {"agree": 4, "disagree": 0}, "on_each_pair's_order": {"agree": 6, "disagree": 0}, "mean_difference": 0.325, "mean_absolute_difference_as_percent_of_the_mean_size": 1.6, "mean_absolute_difference_in_changes_between_members_as_percent_of_their_mean_size": 9.1}, "PBEsol against r²SCAN+rVV10": {"on_each_member's_sign": {"agree": 4, "disagree": 0}, "on_each_pair's_order": {"agree": 6, "disagree": 0}, "mean_difference": 0.8, "mean_absolute_difference_as_percent_of_the_mean_size": 3.9, "mean_absolute_difference_in_changes_between_members_as_percent_of_their_mean_size": 0.0}, "LDA against r²SCAN+rVV10": {"on_each_member's_sign": {"agree": 4, "disagree": 0}, "on_each_pair's_order": {"agree": 5, "disagree": 0, "too_close_to_tell": 1}, "mean_difference": -0.4, "mean_absolute_difference_as_percent_of_the_mean_size": 2.0, "mean_absolute_difference_in_changes_between_members_as_percent_of_their_mean_size": 18.2}, "HSE06 against r²SCAN+rVV10": {"on_each_member's_sign": {"agree": 4, "disagree": 0}, "on_each_pair's_order": {"agree": 6, "disagree": 0}, "mean_difference": -0.55, "mean_absolute_difference_as_percent_of_the_mean_size": 2.7, "mean_absolute_difference_in_changes_between_members_as_percent_of_their_mean_size": 12.1}}}]}